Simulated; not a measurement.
{"formula": "Bi2MgO4", "space_group": "C2/m", "property": "shifts of the vibrations at Γ with pressure", "method": {"name": "harmonic modes at Γ, from force constants by perturbation theory in r²SCAN, in cells with 2% less and more volume, with the shape and atoms relaxed", "program": "The DFT code, with our own scripts for the modes and their slopes", "known_error": "In our tests on 14 insulators without moments, half of 62 measured slopes, all under 10 cm⁻¹ per GPa, were met within 0.4, and nine in ten within 1.1."}, "notes": ["A Grüneisen parameter is −d ln ν/d ln V, and a slope is that times the frequency over the bulk modulus, both at zero pressure and 0 K.", "In our tests, two codes' Grüneisen parameters differed by up to 0.15 for lines above 170 cm⁻¹, and mostly by up to 0.4 for those from 90 to 150, and none under 90 was compared. For a line near 90 cm⁻¹ that pressure softens fast, they were −5.9 and −4.4.", "Polar modes are taken at their transverse frequencies.", "The cell's angles change too, so the axes' changes needn't add up to the volume's.", "The vibrations are calculated without spin–orbit coupling, which can shift them with such heavy atoms."], "caution": "The crystal's structure or ground state is in some doubt; see the notes after the results.", "structure": {"cell": {"a": 10.306, "b": 3.365, "c": 6.701, "beta": 115.17}, "sites": [["Bi", "4i", 0.2051, 0, 0.2265], ["Mg", "2c", 0, 0, 0.5], ["O", "4i", 0.1679, 0, 0.8056], ["O", "4i", 0.3779, 0, 0.5502]], "relaxed_in": "r²SCAN", "starting_structure": "a calculated one from the Materials Project"}, "values": {"highest_mode_slope_cm-1_per_GPa": -1.2, "highest_mode_gruneisen_parameter": -0.13, "least_gruneisen_parameter_of_modes_from_50_cm-1": -0.13, "modes": [{"frequency_cm-1": 60, "symmetry": "Bg", "allowed_in": "Raman", "gruneisen_parameter": 1.9, "slope_cm-1_per_GPa": 2.0, "kinetic_energy_and_motion": "Bi 97%"}, {"frequency_cm-1": 106, "symmetry": "Ag", "allowed_in": "Raman", "gruneisen_parameter": 1.5, "slope_cm-1_per_GPa": 2.9, "kinetic_energy_and_motion": "Bi 95%"}, {"frequency_cm-1": 123, "symmetry": "Bu", "allowed_in": "infrared", "gruneisen_parameter": 1.1, "slope_cm-1_per_GPa": 2.4, "kinetic_energy_and_motion": "O 66%, Mg 18%, Bi 15%"}, {"frequency_cm-1": 138, "symmetry": "Ag", "allowed_in": "Raman", "gruneisen_parameter": 1.7, "slope_cm-1_per_GPa": 4.2, "kinetic_energy_and_motion": "Bi 94%"}, {"frequency_cm-1": 149, "symmetry": "Au", "allowed_in": "infrared", "gruneisen_parameter": 0.4, "slope_cm-1_per_GPa": 1.0, "kinetic_energy_and_motion": "Mg 49%, O 36%, Bi 15%"}, {"frequency_cm-1": 211, "symmetry": "Au", "allowed_in": "infrared", "gruneisen_parameter": 2.37, "slope_cm-1_per_GPa": 8.8, "kinetic_energy_and_motion": "O 52%, Mg 47%; stretches Mg–O"}, {"frequency_cm-1": 265, "symmetry": "Bu", "allowed_in": "infrared", "gruneisen_parameter": 1.54, "slope_cm-1_per_GPa": 7.2, "kinetic_energy_and_motion": "Mg 59%, O 39%; stretches Mg–O"}, {"frequency_cm-1": 306, "symmetry": "Bg", "allowed_in": "Raman", "gruneisen_parameter": 1.31, "slope_cm-1_per_GPa": 7.1, "kinetic_energy_and_motion": "O 99%; stretches Mg–O"}, {"frequency_cm-1": 318, "symmetry": "Ag", "allowed_in": "Raman", "gruneisen_parameter": 1.46, "slope_cm-1_per_GPa": 8.2, "kinetic_energy_and_motion": "O 97%"}, {"frequency_cm-1": 340, "symmetry": "Bu", "allowed_in": "infrared", "gruneisen_parameter": 0.26, "slope_cm-1_per_GPa": 1.6, "kinetic_energy_and_motion": "O 47%, Mg 43%"}, {"frequency_cm-1": 408, "symmetry": "Bg", "allowed_in": "Raman", "gruneisen_parameter": 0.48, "slope_cm-1_per_GPa": 3.4, "kinetic_energy_and_motion": "O 98%; stretches Bi–O"}, {"frequency_cm-1": 410, "symmetry": "Au", "allowed_in": "infrared", "gruneisen_parameter": 0.26, "slope_cm-1_per_GPa": 1.9, "kinetic_energy_and_motion": "O 99%; stretches Bi–O"}, {"frequency_cm-1": 418, "symmetry": "Ag", "allowed_in": "Raman", "gruneisen_parameter": 0.32, "slope_cm-1_per_GPa": 2.4, "kinetic_energy_and_motion": "O 95%; stretches Bi–O"}, {"frequency_cm-1": 424, "symmetry": "Bu", "allowed_in": "infrared", "gruneisen_parameter": 0.37, "slope_cm-1_per_GPa": 2.8, "kinetic_energy_and_motion": "O 54%, Mg 42%"}, {"frequency_cm-1": 471, "symmetry": "Bu", "allowed_in": "infrared", "gruneisen_parameter": 1.2, "slope_cm-1_per_GPa": 10.0, "kinetic_energy_and_motion": "O 75%, Mg 24%; stretches Mg–O"}, {"frequency_cm-1": 475, "symmetry": "Ag", "allowed_in": "Raman", "gruneisen_parameter": 0.17, "slope_cm-1_per_GPa": 1.4, "kinetic_energy_and_motion": "O 99%; stretches Bi–O"}, {"frequency_cm-1": 500, "symmetry": "Ag", "allowed_in": "Raman", "gruneisen_parameter": 0.57, "slope_cm-1_per_GPa": 5.0, "kinetic_energy_and_motion": "O 97%"}, {"frequency_cm-1": 535, "symmetry": "Bu", "allowed_in": "infrared", "gruneisen_parameter": -0.13, "slope_cm-1_per_GPa": -1.2, "kinetic_energy_and_motion": "O 92%; stretches Bi–O"}], "bulk_modulus_GPa": 57, "percent_change_of_axes_for_1_percent_of_volume": {"a": 0.37, "b": 0.17, "c": 0.37}}, "ground_state": {"method": "r²SCAN", "program": "dft", "energy_above_hull_meV_per_atom": 49, "magnetic_order": "none"}, "notes_on_the_results": {"notes": ["A separate calculation of its harmonic spectrum, by frozen waves, found no imaginary mode at its own wavevectors.", "The remaining notes are on the crystal's structure and ground state.", "The crystal's relaxation began in space group C2/m with 14 atoms in the primitive cell, and ended within 0.03 Å of a smaller cell in that group.", "Another structure of this formula, one built by analogy with a form of MgSb₂O₄, in space group P4_2/mbc, lies 39 meV per atom below the crystal.", "Without spin–orbit coupling, a wide gap in r²SCAN of an oxide of Bi is typically within about 10% of the measured edge of absorption."]}, "run_times": {"this_property": ["r²SCAN relaxation in a fixed cell, 9 runs (7 atoms, 450 k-points): from 7 s (1 step) to 14 s (4 steps) on 16 vCPUs (AMD EPYC), summing to 90 s.", "r²SCAN DFPT Γ-point phonons with their ground state, 3 runs (7 atoms, 108 k-points): 8 to 17 s each on 16 vCPUs, summing to 37 s.", "Together these used 34 vCPU-minutes."]}}